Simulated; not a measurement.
{"formula": "Y2Ag2Si3", "space_group": "Cmcm", "property": "optical response and colour of a metal", "method": {"name": "r²SCAN", "program": "dft", "known_error": "In our tests on 21 metals, its reflectance near 633 nm missed the measured one by 4 percentage points in the median, but by 19 to 28 in copper, TiN and AuAl₂, and in an earlier test by 38 in VN."}, "notes": ["The spectrum is that of independent particles, without local fields or spin–orbit coupling. The free electrons' damping isn't calculated, but taken as 0.1 eV. The transitions between bands are smeared by 0.1 eV, and their lifetimes, which would smooth peaks and dips, are left out.", "A reflectance is a flat surface's at normal incidence, and the colour is that of its mirror reflection in daylight. They and ε are means over polarisations. The film is free-standing and has that mean ε, and the sunlight is AM1.5G. The sphere is far smaller than the wavelength, and a value for a range is a mean over photon energy. The dip is the lowest clear local minimum from 390 to 750 nm, and its place is only rough.", "r²SCAN puts the filled d bands of Ag too high, so any transitions from them begin too low, in a true metal by some tenths of an eV.", "The lowest plasmon is taken as the first energy at which ε₁ rises through zero with an ε₂ under 2, or under 5 if that zero is sharp. The strongest peak of energy loss can lie far higher. Over 8 eV ε₁ often grazes zero, so the plasmon can be many eV wide, and another zero could have counted. Its energy hasn't been tested against measurement."], "values": {"unscreened_plasma_energy_of_free_electrons_eV": 2.84, "least_unscreened_plasma_energy_over_polarisations_eV": 2.05, "polarisation_of_plasmon_and_onset": "along a", "lowest_plasmon_eV": 14.73, "interband_onset_eV": null, "reflectance_percent": {"450 nm": 48, "550 nm": 50, "633 nm": 51, "650 nm": 51}, "permittivity_at_633_nm": {"ε1": 7.3, "ε2": 22}, "dip_in_reflectance": {"wavelength_nm": 400, "reflectance_percent": 46}, "interband_ε2": {"0.5 eV": 27, "0.75 eV": 29, "1 eV": 23, "1.25 eV": 19, "1.5 eV": 21, "2 eV": 22, "3 eV": 15, "5 eV": 8.6}, "colour_CIELAB": {"L*": 76, "a*": 0, "b*": 3, "C*": 3}, "sunlight_absorbed_by_an_opaque_piece_percent": 49, "daylight_through_a_10_nm_film_percent": 22, "width_of_hyperbolic_range_eV": 0.0, "absorption_of_a_small_sphere_in_water_um2_per_um3": {"400 to 700 nm": 13, "700 to 1350 nm": 5.1}, "mean_interband_ε2_from_800_to_2500_nm": 23}, "structure": {"cell": {"a": 4.279, "b": 18.066, "c": 6.945}, "sites": [["Y", "4c", 0, 0.0517, 0.25], ["Y", "4c", 0, 0.8474, 0.25], ["Ag", "8f", 0, 0.3124, 0.5522], ["Si", "4c", 0, 0.2222, 0.25], ["Si", "8f", 0, 0.4429, 0.0772]], "relaxed_in": "r²SCAN", "starting_structure": "a guess, made by putting other elements into another crystal's structure, and relaxing or resizing it with learned potentials"}, "ground_state": {"method": "r²SCAN", "program": "dft", "energy_above_hull_meV_per_atom": 0, "magnetic_order": "none"}, "notes_on_the_results": {"notes": ["The free electrons' plasma energy is 2.84 eV (3.2 along a, 2.0 along b and 3.1 along c). The plasmon is given for light polarised along a, where the crystal conducts best. That polarisation's ε₁ first rises through zero at 1.17 eV, but with an ε₂ of 17 that is too damped to count as a plasmon. The lowest zero that is sharp, or has little loss, is the plasmon at 14.73 eV.", "For light polarised along a, the ε₂ of the transitions between bands is already over 1 at 0.3 eV, the lowest energy that is looked at, so no onset is given. A clear window, in which it stays under 1 just above the plasmon, is looked for only where the plasmon lies under 5 eV.", "At 633 nm, depending on the polarisation, it reflects 49% along a, 52% along b and 53% along c, a contrast of 4 points.", "The absorption of a small sphere of it in water has no strong, clear peak between 0.5 and 5 eV, but rises to 62 μm² per μm³ by 5 eV. The sphere's plasmon needs ε₁ near −3.5 and a small ε₂.", "From 0.44 eV to 1.16 eV, ε₁ is negative for one polarisation and positive for another, and that is the widest of several such stretches. But to count as hyperbolic it has to be larger in size than ε₂ in both, and no such range is 0.05 eV wide. Within that stretch it comes nearest at 0.54 eV, where ε is −19 + 36i along a, 11 + 24i along b and −6.6 + 34i along c."]}, "run_times": {"this_property": ["r²SCAN single point with independent-particle optics (14 atoms, 240 k-points, 120-point k-mesh for the optics, 171 bands, k·p interpolation between the k-points): 1.8 min on 4 vCPUs (AMD EPYC)."]}}